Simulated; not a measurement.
{"formula": "Ba2Pd17", "space_group": "R-3m", "property": "Bader charges", "method": {"name": "r²SCAN, with Bader's analysis of the density", "program": "our DFT code", "known_error": "In our tests on over 100 crystals, our DFT code's and VASP's mean charges of an element differed by 0.01 e in the median, and by about 0.3 e at most, in perchlorates, where our DFT code's match a calculation with all the electrons."}, "notes": ["Sites are numbered by element in the order of the structure's list, and are given only where an element's atoms differ by 0.05 e or more.", "A Bader charge is not an oxidation state: in a salt it's usually smaller, and in an alloy it also counts how the atoms share the space.", "Our own script averages the atoms' charges, and gives any maximum of the density on a bond between two like atoms of a non-metal or metalloid to those atoms.", "Electrons between the atoms, as in an electride, count as an atom's unless the density has a maximum there."], "values": {"mean_charges_e": {"Ba": 1.31, "Pd": -0.15}, "charges_of_unlike_sites_e": {"Pd1": -0.05, "Pd2": -0.12, "Pd3": -0.15, "Pd4": -0.21}, "mean_basin_volumes_Å3": {"Ba": 23.0, "Pd": 17.0}}, "structure": {"cell": {"a": 9.274, "c": 13.51}, "sites": [["Ba", "6c", 0, 0, 0.3403], ["Pd", "6c", 0, 0, 0.0989], ["Pd", "9d", 0.5, 0, 0.5], ["Pd", "18f", 0.2924, 0, 0], ["Pd", "18h", 0.1664, 0.8336, 0.1783]], "relaxed_in": "r²SCAN", "starting_structure": "a calculated one from the Alexandria database"}, "ground_state": {"method": "r²SCAN", "program": "our DFT code", "energy_above_hull_meV_per_atom": 23, "magnetic_order": "none"}, "run_times": {"this_property": ["Our DFT code, r²SCAN single point with Bader charges (19 atoms, 7×7×7 k-mesh): 39 s on 16 vCPUs (Intel Xeon)."]}}